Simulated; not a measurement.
{"formula": "SrZnSnF6", "space_group": "P312", "property": "spin–orbit splittings at the band edges", "method": {"name": "r²SCAN with spin–orbit coupling", "program": "dft", "known_error": "In our tests on 11 semiconductors with no atom heavier than tellurium, r²SCAN's split-off energies were typically 5% under the measured ones (in Carrier and Wei, arXiv:cond-mat/0403409), while its gaps are usually too narrow, and its spin splittings have had only one test against measurement (Sakano et al., arXiv:1205.3005)."}, "notes": ["The bands, and so the gap, were made self-consistent with spin–orbit coupling, with no atom moved.", "Coordinates of k are in the reciprocal axes of the conventional cell.", "The remaining notes are on the crystal's structure and ground state.", "The gap of a halide in r²SCAN is typically 25 to 35% too narrow, by our tests."], "values": {"r²SCAN_gap_without_the_coupling_eV": 3.82, "r²SCAN_gap_with_the_coupling_eV": 3.79, "valence_top_at": "near k = (0.67, −0.33, 0.27)", "conduction_bottom_at": "A", "valence_spin_splitting_meV": 1, "conduction_spin_splitting_meV": 0, "conduction_spin_splitting_coefficient_α_eV_Å": 0.07}, "structure": {"cell": {"a": 5.808, "c": 4.974}, "sites": [["Sr", "1a", 0, 0, 0], ["Zn", "1c", "1/3", "2/3", 0], ["Sn", "1f", "2/3", "1/3", 0.5], ["F", "6l", 0.0329, 0.3791, 0.2282]], "relaxed_in": "r²SCAN", "starting_structure": "a calculated one from the Alexandria database"}, "ground_state": {"method": "r²SCAN", "program": "dft", "energy_above_hull_meV_per_atom": 151, "magnetic_order": "none"}, "notes_on_the_results": {"notes": ["Without the coupling, neither edge is a threefold level that lies clear of the other bands, so no split-off energy is given.", "Spins at the valence edge: the band's two branches lie 1.0 meV apart. The edge is a valley away from the k-points at which time reversal makes them meet, so it has no linear coefficient.", "Spins at the conduction edge: the band's two branches lie within 1 meV of each other. Near A they part by 2αk, with a linear coefficient α of 0.07 eV Å across [0 0 1] and next to nothing along it. The spins point towards the point or away from it, in a radial pattern, one way where k lies along [0 0 1] and the other way where it lies across that. Their component along any one axis makes up at most 49% of their squared length, with each direction of k weighted by its splitting squared. Rashba's pattern makes up 0% of the spins' squared length, with the same weights."]}, "run_times": {"this_property": ["r²SCAN+SOC single point with band energies (9 atoms, 80 k-points, with a search for the band edges over many further k-points): 15 s on 16 vCPUs (AMD EPYC)."]}}